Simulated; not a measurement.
{"formula": "GeS", "space_group": "P2_12_12_1", "property": "Bader charges", "method": {"name": "r²SCAN, with Bader's analysis of the density", "program": "our DFT code", "known_error": "In our tests on over 100 crystals, our DFT code's and VASP's mean charges of an element differed by 0.01 e in the median, and by about 0.3 e at most, in perchlorates, where our DFT code's match a calculation with all the electrons."}, "notes": ["A Bader charge is not an oxidation state: in a salt it's usually smaller, and in an alloy it also counts how the atoms share the space.", "Our own script averages the atoms' charges, and gives any maximum of the density on a bond between two like atoms of a non-metal or metalloid to those atoms.", "The remaining notes are on the crystal's structure and ground state.", "The gap in r²SCAN is typically 20 to 30% too narrow, by our tests."], "structure": {"cell": {"a": 5.689, "b": 5.739, "c": 11.359}, "sites": [["Ge", "4a", 0.2309, 0.1453, 0.2509], ["Ge", "4a", 0.2343, 0.4844, 0.971], ["S", "4a", 0.1846, 0.5803, 0.2615], ["S", "4a", 0.1886, 0.8989, 0.544]], "relaxed_in": "r²SCAN", "starting_structure": "a calculated one from the Alexandria database"}, "values": {"mean_charges_e": {"Ge": 0.87, "S": -0.87}, "mean_basin_volumes_Å3": {"Ge": 20.5, "S": 25.9}}, "ground_state": {"method": "r²SCAN", "program": "our DFT code", "energy_above_hull_meV_per_atom": 95, "magnetic_order": "none"}, "notes_on_the_results": {"notes": ["The remaining notes are on the crystal's structure and ground state.", "Another structure of this formula, a measured one (COD 2107064) in space group Pnma, whose strongest bonds, judged by their lengths, form layers, lies 51 meV per atom below the crystal."]}, "run_times": {"this_property": ["Our DFT code, r²SCAN single point with Bader charges (16 atoms, 100 k-points): 35 s on 4 vCPUs (AMD EPYC)."]}}